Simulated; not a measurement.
{"formula": "HfN", "space_group": "Fm-3m", "property": "relaxed structure and ground state", "method": {"name": "PBE0", "program": "dft", "in_general": "The crystal is relaxed with density functional theory in a plane-wave PAW code, using PBE0, a hybrid functional with a quarter of exact exchange, with spin. DFT starts from a learned potential's guess (PET-MAD or PET-OMat) where that lies near the starting structure, and from the starting structure too where the guess goes far. A few collinear magnetic orders are tried wherever a moment survives, and the relaxation keeps the starting symmetry unless such an order lowers it. All this is at 0 K, for perfectly ordered crystals, without zero-point energy, spin–orbit coupling, a Hubbard U or long-range dispersion forces. Here r²SCAN relaxes each crystal first and searches its magnetic orders. PBE0 then relaxes it again on a coarser k-mesh, and its energy is corrected to the usual mesh by the change that r²SCAN shows between the two. In HSE06, where we tested it, that leaves an error of about 2 meV per atom in an insulator, and up to 20 in a metal. Where both functionals give a crystal no moments and a gap of over 0.15 eV, and r²SCAN shows that the coarser mesh displaces its structure, that is corrected in the same way."}, "notes": ["PBE0 began from r²SCAN's result, and ran on a coarser k-mesh. Its energy is corrected to the usual mesh by the change that r²SCAN shows between the two, which in a metal leaves it uncertain by 5 to 20 meV per atom."], "structure": {"cell": {"a": 4.52}, "sites": [["Hf", "4a", 0, 0, 0], ["N", "4b", 0.5, 0.5, 0.5]], "relaxed_in": "PBE0", "starting_structure": "a measured one from the Crystallography Open Database", "before_relaxation": {"space_group": "Fm-3m", "cell": {"a": 4.518}, "sites": [["Hf", "4a", 0, 0, 0], ["N", "4b", 0.5, 0.5, 0.5]]}}, "values": {"volume_Å3_per_atom": 11.55, "density_g_per_cm3": 13.84, "formation_energy_eV_per_atom": -1.738, "band_gap_eV": 0.0, "magnetic_order": "none"}, "measured": ["Measured at an unlisted temperature: a = 4.518 Å (Rudy, Metallurgical Transactions 1, 1249, 1970; COD 1539063). The relaxed volume is 0.1% larger."], "notes_on_the_results": {"notes": ["Relaxed HfN: space group Fm-3m, 2 atoms in the primitive cell, 11.55 Å³ per atom, 13.84 g/cm³", "Neighbours: Hf has 6 N at 2.26 Å and 12 Hf at 3.20 Å [HfN₆ octahedron]. N has 6 Hf at 2.26 Å.", "Formation energy: −1.738 eV per atom, from hcp Hf (space group P6_3/mmc) and N₂ molecules.", "Magnetism: no moments. No lower state with moments came from a search in r²SCAN. PBE0 wasn't started with opposed spins, with which it often opens a gap in a salt whose d levels are partly filled. So such a state may lie lower.", "r²SCAN had relaxed the crystal to 11.58 Å³ per atom.", "Band gap (PBE0): none, so it is a metal."]}, "run_times": {"this_calculation": ["r²SCAN single point, 6 runs (2 atoms): from 2 s (12×12×12 k-mesh) to 10 s (13×13×13 k-mesh, spin-polarised, light settings) on 4 vCPUs (Intel Xeon), summing to 30 s.", "r²SCAN relaxation, 2 runs (2 atoms): 10 s (16×16×16 k-mesh, 4 steps) and 23 s (21×21×21 k-mesh, 2 steps) on 4 vCPUs (Intel Xeon).", "r²SCAN+U single point, 5 runs (2 atoms): from 2 s (7×7×7 k-mesh, spin-polarised) to 9 s (21×21×21 k-mesh, spin-polarised) on 4 vCPUs (AMD EPYC), summing to 19 s.", "PBE0 relaxation (2 atoms, 12×12×12 k-mesh, 4 steps): 2.4 min on 16 vCPUs (Intel Xeon).", "Together these used 44 vCPU-minutes."]}}